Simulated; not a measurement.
{"formula": "Ba2(TeO2)(TeO3)", "space_group": "Pm", "property": "large polarons", "method": {"name": "r²SCAN, by Fröhlich's model and Feynman's solution of it, from the band masses, the Born charges and the vibrations at Γ", "program": "dft", "known_error": "In our tests on six simple semiconductors and halides, the electrons' coupling lay within 20% of the value that follows from measurements in five (listed by Devreese, arXiv:cond-mat/0004497) and was half of it in CuCl (whose measured phonon we took from memory), and holes, edges of d or f bands and compounds of Pb, Bi or Po weren't tested."}, "notes": ["Spin–orbit coupling is left out. Where an edge is made of the levels of Te, other than s levels, it can change that carrier's mass severalfold, and the other values change with the mass.", "Masses are in electron masses, at the polar phonons' energy from each band edge, and α is the Fröhlich coupling. The model leaves out short-range forces, which can trap a carrier whatever its α.", "Here k is in the reciprocal vectors of the cell that is given."], "caution": "Some of these results are doubtful; see the notes after them.", "structure": {"cell": {"a": 4.557, "b": 5.973, "c": 7.169, "beta": 107.08}, "sites": [["Ba", "1a", 0, 0, 0], ["Ba", "1b", 0.3273, 0.5, 0.6427], ["Te", "1a", 0.7165, 0, 0.4633], ["Te", "1b", 0.604, 0.5, 0.1764], ["O", "1a", 0.2917, 0, 0.4289], ["O", "2c", 0.4915, 0.2592, 0.9894], ["O", "2c", 0.8311, 0.2358, 0.642]], "relaxed_in": "r²SCAN", "starting_structure": "a calculated one from the Alexandria database"}, "values": {"electron_frohlich_coupling": 4.95, "electron_polaron_binding_meV": 174, "electron_polaron_mass_m_e": null, "hole_frohlich_coupling": 4.32, "hole_polaron_binding_meV": 147, "hole_polaron_mass_m_e": null, "mean_longitudinal_polar_phonon_meV": 32}, "ground_state": {"method": "r²SCAN", "program": "dft", "energy_above_hull_meV_per_atom": 83, "magnetic_order": "none"}, "notes_on_the_results": {"notes": ["ε∞ is 3.92 and ε₀ is 11.0, and 1/ε∞ − 1/ε₀, as a mean over directions, is 0.164. The longitudinal polar modes that screen most lie between 13 and 87 meV. One mean stands for them only roughly.", "Electrons, at the zone-boundary point k = (0.5, 0, −0.5): the conductivity mass is 1.5, and α uses ⟨√m⟩² = 2.0. Summed over the polar modes, α is 4.95, and with a mean phonon of 33 meV the length √(ħ/2mω) is 7.7 Å. The polaron is bound by 174 meV, and its mass is 19. With the band's anisotropy, the coupling is taken to add to the polaron's mass as α = 6.82 would in a round band. By direction and band, the masses run from about 0.70 to 11 or more, so one mass stands for them only roughly. The polaron's mass counts as no value, since at so strong a coupling it rises steeply with any error in α, and the carrier may trap itself.", "Holes, at Γ: the conductivity mass is 1.1, and α uses ⟨√m⟩² = 1.4. Summed over the polar modes, α is 4.32, and with a mean phonon of 32 meV the length √(ħ/2mω) is 9.3 Å. The polaron is bound by 147 meV, and its mass is 5.5. With the band's anisotropy, the coupling is taken to add to the polaron's mass as α = 5.55 would in a round band. By direction and band, the masses run from about 0.46 to 3.5 or more, so one mass stands for them only roughly. The polaron's mass counts as no value, since at so strong a coupling it rises steeply with any error in α, and the carrier may trap itself.", "With so narrow a calculated gap, ε∞ and a light band's mass can be far off, and the polarons' values with them.", "The remaining notes are on the crystal's structure and ground state.", "The crystal's relaxation began in space group P1 with 9 atoms in the primitive cell, and ended within 0.03 Å of the higher symmetry of space group Pm.", "At its size, the gap in r²SCAN is typically 20 to 40% too narrow, by our tests, and can be under half the real one."]}, "run_times": {"this_property": ["r²SCAN DFPT Γ-point phonons, permittivity and Born charges with their ground state (9 atoms, 144 k-points, further k-points of its own for the field's response): 3.1 min on 16 vCPUs (Intel Xeon).", "r²SCAN single point with band energies, 2 runs (9 atoms, 144 k-points, bands at 189 k-points): 15 to 18 s each on 16 vCPUs (Intel Xeon).", "r²SCAN single point with band energies, 3 runs (9 atoms, 144 k-points): from 23 s (bands at 8 k-points) to 37 s (bands at 30 k-points) on 4 vCPUs (Intel Xeon), summing to 94 s.", "Together these used 64 vCPU-minutes."]}}